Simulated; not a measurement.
{"formula": "CuAuF5", "space_group": "P-1", "property": "phonon spectrum", "method": {"name": "harmonic phonons by finite displacements in r²SCAN", "program": "Our DFT code for the forces and phonopy 4.13 for the interpolation, with our own scripts for the force constants and sums", "known_error": "In our tests of r²SCAN, 11 of 136 crystals with a measured structure had an imaginary mode, and in 7 crystals whose lowest mode was at 20i to 73i cm⁻¹, VASP's lay within 9 cm⁻¹ of it."}, "notes": ["The LO–TO splitting is from Born charges and ε∞ found by perturbation theory in our DFT code with PBEsol+U, on the crystal as relaxed in PBEsol+U, with a U of 7 eV on Cu, so the longitudinal modes and the highest frequency are less sure than the rest.", "The optical frequencies at Γ are without the shift of the longitudinal modes.", "The zone's boundary is listed only where a wave doubles the cell.", "The dispersion's lines are in the reciprocal axes of the conventional cell, and run from Γ up to the wave that doubles the primitive cell. A point with * is interpolated, which is least sure for the lowest branches, and can make a real mode imaginary. At ζ = 0 the longitudinal modes have their shift for that direction. On a superlattice under 10 Å across, a low mode with * can be off by half or more, as one was in our test of HfVGe. Here the interpolation may well make the lowest modes too soft.", "A negative frequency is an imaginary one.", "Wavevectors q are in the reciprocal axes of the conventional cell.", "The values leave out spin–orbit coupling.", "The remaining notes are on the crystal's structure and ground state.", "r²SCAN can choose the wrong magnetic order, or give one to a crystal that really has none."], "caution": "Some of these results are doubtful; see the notes after them.", "structure": {"cell": {"a": 3.718, "b": 4.991, "c": 5.494, "alpha": 89.95, "beta": 83.06, "gamma": 71.27}, "sites": [["Cu", "1a", 0, 0, 0], ["Au", "1g", 0, 0.5, 0.5], ["F", "1d", 0.5, 0, 0], ["F", "2i", 0.1414, 0.6356, 0.1831], ["F", "2i", 0.1768, 0.7737, 0.6598]], "relaxed_in": "r²SCAN", "starting_structure": "a measured one from the Crystallography Open Database"}, "values": {"has_imaginary_modes": null, "highest_frequency_cm-1": 650, "optical_frequencies_at_gamma_cm-1": [109, 128, 133, 136, 149, 200, 205, 213, 220, 224, 235, 292, 310, 505, 533, 566, 577, 595], "highest_longitudinal_frequency_at_gamma_cm-1": 650, "frequencies_at_zone_boundary_cm-1": {"q = (1/2, 1/2, 1/2)": [-10, 72, 77, 85, 96, 140, 150, 164, 177, 210, 227, 237, 243, 291, 314, 342, 518, 520, 570, 579, 581], "q = (1/2, 0, 1/2)": [-1, 66, 87, 101, 128, 130, 144, 156, 184, 212, 248, 250, 263, 267, 279, 343, 514, 531, 534, 546, 610], "q = (1/2, 1/2, 0)": [20, 56, 90, 94, 112, 120, 150, 151, 185, 223, 236, 237, 269, 274, 291, 343, 517, 533, 534, 545, 615], "q = (0, 1/2, 0)": [30, 54, 63, 87, 91, 101, 135, 158, 202, 210, 216, 234, 249, 261, 288, 288, 520, 530, 548, 594, 601], "q = (0, 0, 1/2)": [33, 33, 58, 78, 95, 114, 136, 170, 206, 212, 216, 229, 259, 260, 269, 285, 521, 529, 546, 594, 609], "q = (1/2, 0, 0)": [45, 54, 55, 85, 98, 167, 168, 181, 190, 196, 211, 234, 240, 291, 305, 347, 504, 522, 567, 576, 581], "q = (0, 1/2, 1/2)": [48, 54, 57, 93, 104, 127, 139, 152, 172, 199, 212, 230, 235, 247, 293, 318, 516, 544, 571, 587, 596]}, "dispersion_cm-1": {"(ζ, 0, 0)": {"ζ = 0": [0, 0, 0, 110, 128, 133, 136, 150, 201, 205, 213, 223, 229, 235, 298, 314, 505, 533, 570, 579, 642], "ζ = 1/8*": [16, 20, 47, 116, 127, 135, 150, 162, 195, 204, 213, 222, 230, 237, 297, 314, 505, 532, 570, 579, 635], "ζ = 1/4*": [30, 36, 68, 95, 118, 147, 166, 185, 198, 204, 218, 220, 238, 246, 295, 314, 505, 530, 568, 580, 614], "ζ = 3/8*": [41, 47, 70, 80, 106, 157, 175, 178, 193, 198, 214, 232, 239, 289, 299, 326, 504, 526, 567, 580, 589], "ζ = 1/2": [45, 54, 55, 85, 98, 167, 168, 181, 190, 196, 211, 234, 240, 291, 305, 347, 504, 522, 567, 576, 581]}, "(0, ζ, 0)": {"ζ = 0": [0, 0, 0, 109, 128, 133, 136, 150, 205, 208, 216, 223, 235, 243, 293, 323, 505, 533, 573, 591, 614], "ζ = 1/8*": [10, 15, 22, 105, 119, 130, 144, 151, 203, 209, 215, 221, 241, 244, 291, 320, 505, 534, 570, 591, 612], "ζ = 1/4*": [19, 29, 44, 94, 108, 121, 147, 153, 201, 208, 217, 224, 246, 251, 286, 312, 508, 536, 560, 592, 608], "ζ = 3/8*": [27, 43, 62, 84, 97, 109, 139, 157, 202, 208, 217, 230, 249, 259, 283, 300, 514, 536, 550, 593, 603], "ζ = 1/2": [30, 54, 63, 87, 91, 101, 135, 158, 202, 210, 216, 234, 249, 261, 288, 288, 520, 530, 548, 594, 601]}, "(0, 0, ζ)": {"ζ = 0": [0, 0, 0, 109, 128, 133, 136, 149, 205, 206, 217, 220, 235, 243, 300, 312, 505, 533, 567, 595, 629], "ζ = 1/8*": [3, 14, 25, 96, 127, 132, 140, 151, 206, 208, 217, 220, 238, 244, 297, 309, 506, 532, 565, 595, 626], "ζ = 1/4*": [10, 28, 49, 77, 116, 127, 140, 161, 206, 210, 218, 222, 244, 248, 289, 302, 510, 531, 560, 594, 619], "ζ = 3/8*": [21, 37, 61, 69, 103, 119, 137, 168, 206, 212, 217, 227, 251, 256, 277, 292, 516, 531, 551, 594, 612], "ζ = 1/2": [33, 33, 58, 78, 95, 114, 136, 170, 206, 212, 216, 229, 259, 260, 269, 285, 521, 529, 546, 594, 609]}}, "density_of_states": {"bin_width_cm-1": 40, "percent_of_modes": [4, 11, 9, 10, 9, 14, 10, 8, 1, 0, 0, 0, 5, 9, 7, 4, 0], "percent_imaginary": 0.1}, "mean_frequency_cm-1": null, "zero_point_energy_meV_per_atom": null, "vibrational_entropy_J_per_K_mol_atoms": null, "isochoric_heat_capacity_J_per_K_mol_atoms": null}, "ground_state": {"method": "r²SCAN", "program": "our DFT code", "energy_above_hull_meV_per_atom": 0, "magnetic_order": "antiferromagnetic"}, "notes_on_the_results": {"notes": ["The force constants are from frozen waves at 8 distinct wavevectors, on a superlattice that is at least 7 Å across. One more wave was calculated, where the interpolation was imaginary.", "It isn't settled whether any mode is imaginary. The lowest calculated mode is 10i cm⁻¹ at q = (1/2, 1/2, 1/2). That mode's stiffness is within the calculation's noise of zero. It has 100% of its kinetic energy on F. F moves furthest.", "The sums over the modes don't count as values, since they need every mode to be real, which is in doubt. With every imaginary mode taken as a real one of the same size, the sums over the zone give a mean frequency of 265 cm⁻¹, a zero-point energy of 49.2 meV per atom, and at 298 K an entropy of 27.9 and a heat capacity of 21.1 J/(K·mol of atoms). The lowest gap in the spectrum runs from 347 to 501 cm⁻¹.", "The forces are those of its calculated antiferromagnetic order at 0 K.", "The remaining notes are on the crystal's structure and ground state.", "Without a U, the gap in r²SCAN of a compound with moments on an open d shell can be several times too narrow."]}, "run_times": {"this_property": ["Our DFT code, r²SCAN single point, 130 runs (spin-polarised): from 21 s (14 atoms, 320 k-points) to 3.9 min (84 atoms, 50 k-points) on 16 vCPUs, summing to 2.3 h.", "Our DFT code, PBEsol+U single point, 4 runs (14 atoms, spin-polarised): from 7 s (36 k-points, light settings) to 18 s (48 k-points) on 4 vCPUs (AMD EPYC), summing to 48 s.", "Our DFT code, PBEsol+U single point (14 atoms, 210 k-points, spin-polarised): 14 s on 16 vCPUs (AMD EPYC).", "Our DFT code, PBEsol+U search for the lowest filling of the orbitals, 2 runs (14 atoms, spin-polarised, light settings): 6 s (12 k-points) and 13 s (18 k-points) on 4 vCPUs (AMD EPYC).", "Our DFT code, PBEsol+U relaxation (14 atoms, 48 k-points, spin-polarised, 7 steps): 17 s on 16 vCPUs (AMD EPYC).", "Our DFT code, PBEsol+U single point with band energies, 2 runs (14 atoms, 210 k-points, spin-polarised): 19 s (bands at 16 k-points) and 24 s (bands at 149 k-points) on 16 vCPUs.", "Our DFT code, PBEsol+U DFPT permittivity and Born charges with their ground state (14 atoms, 80 k-points, 96-point k-mesh for the field's response in a reduced basis, spin-polarised): 2.4 min on 16 vCPUs (AMD EPYC).", "phonopy, phonon spectrum and thermal properties from given force constants (7 atoms): 3 s on 4 vCPUs (Intel Xeon).", "phonopy, phonon density of states from given force constants (7 atoms): 2 s on 4 vCPUs (Intel Xeon).", "phonopy, phonon dispersion from given force constants (7 atoms): 1 s on 4 vCPUs (Intel Xeon).", "Together these used 38 vCPU-hours."]}}